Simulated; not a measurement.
{"material": "amorphous Si₅₇K₃₀B₁₃ oxide", "nominal_atomic_percent": {"B": 5.23, "K": 12.07, "O": 59.76, "Si": 22.94}, "how_its_cells_were_made": "The learned potential PET-MAD-S 1.6 cooled 6 melts of about 102 atoms (starting temperature 4200 to 4400 K) at 120 K/ps, with its pressure corrected to DFT's, to 45% of their starting temperature, and then to 300 K in a few ps. VASP, in r²SCAN+rVV10 without spin, then relaxed each glass's atoms and volume at 0 K. Springs kept the hot anions from pairing. So fast a quench leaves more disorder than a real glass has, and the composition may really crystallise or unmix.", "caution": "Some of these results are doubtful; see the notes after them.", "cell": "Number 5 of 6. One cell's values scatter about the glass's.", "atoms_in_the_cell": {"B": 5, "K": 11, "O": 59, "Si": 23}, "structure": {"method": "A learned potential's quench, last relaxed in r²SCAN+rVV10 by our DFT code.", "cubic_cell_side_angstrom": 11.604, "positions_angstrom": {"B": [[4.55, 7.32, 8.92], [3.39, 10.23, 2.31], [0.75, 2.67, 5.8], [2.95, 4.24, 2.1], [11.41, 6.36, 7.38]], "K": [[4.35, 0.96, 4.04], [10.8, 5.43, 4.52], [3.68, 2.46, 11.58], [7.75, 5.93, 7.79], [0.03, 10.53, 3.04], [9.67, 6.85, 10.84], [1.8, 7.45, 0.09], [3.21, 5.53, 6.64], [6.09, 8.22, 5.67], [2.38, 8.74, 5.18], [10.35, 3.69, 9.51]], "O": [[0.49, 1.43, 2.29], [5.18, 6.91, 7.87], [3.56, 0.79, 6.97], [3.97, 6.95, 4.54], [7.17, 7.42, 0.29], [11.44, 9.44, 0.58], [5.82, 1.38, 9.29], [1.98, 3.0, 6.57], [3.55, 2.72, 8.7], [7.89, 1.84, 2.62], [10.72, 0.44, 0.32], [11.6, 10.61, 7.2], [6.05, 5.33, 4.12], [0.06, 5.36, 11.33], [4.77, 10.54, 2.18], [0.18, 4.06, 2.17], [2.62, 10.48, 3.33], [0.83, 3.16, 4.47], [0.65, 2.73, 11.59], [0.76, 8.63, 8.68], [7.33, 2.69, 0.14], [5.96, 9.64, 11.49], [2.5, 9.92, 10.14], [8.28, 6.46, 5.14], [5.84, 3.26, 7.42], [0.58, 1.19, 5.78], [7.87, 6.2, 2.46], [9.34, 1.89, 4.88], [4.58, 10.33, 5.6], [11.32, 10.78, 9.8], [10.21, 1.18, 7.45], [6.73, 0.26, 0.89], [2.82, 9.91, 7.56], [6.78, 2.48, 5.0], [8.44, 3.06, 7.0], [5.08, 7.51, 10.21], [5.35, 6.92, 2.18], [9.68, 9.26, 8.51], [5.54, 3.82, 10.07], [7.73, 11.09, 9.03], [9.14, 10.06, 10.97], [4.23, 11.52, 11.42], [3.13, 7.61, 8.92], [3.78, 4.94, 2.85], [2.55, 2.97, 2.52], [6.89, 0.86, 7.01], [8.06, 4.76, 10.19], [0.64, 6.6, 6.46], [8.46, 4.14, 3.88], [10.53, 6.09, 8.24], [2.84, 9.71, 1.08], [6.27, 5.0, 0.63], [7.46, 8.53, 9.6], [11.12, 3.32, 6.39], [1.75, 0.39, 0.12], [1.27, 1.17, 8.28], [2.35, 4.69, 0.93], [5.25, 10.69, 8.16], [5.31, 2.24, 1.91]], "Si": [[2.35, 9.02, 8.81], [7.66, 5.6, 3.99], [6.42, 0.17, 8.4], [5.46, 10.9, 0.74], [10.7, 10.5, 11.31], [8.49, 9.78, 9.53], [0.48, 1.24, 0.65], [9.81, 2.37, 6.39], [0.98, 2.85, 2.94], [5.19, 2.82, 8.87], [8.11, 2.58, 4.02], [2.59, 1.91, 7.62], [6.97, 2.43, 6.6], [6.91, 4.09, 11.03], [6.74, 1.83, 1.42], [0.74, 4.29, 0.62], [6.66, 6.36, 1.4], [2.78, 10.76, 11.47], [11.22, 9.78, 8.54], [0.13, 0.61, 7.22], [4.09, 10.81, 6.99], [6.36, 8.27, 10.79], [4.74, 6.1, 3.48]]}}, "density": {"method": "The volume that VASP's r²SCAN+rVV10 gave after the learned potential's quench.", "known_error": "It was 4% from the measured density (root mean square) in 45 oxide glasses and dense films.", "g_per_cm3": 2.2}, "thermal_conductivity": {"method": "Calculated by the harmonic theory of Allen and Feldman, in r²SCAN+rVV10 without spin, by our plane-wave PAW DFT code. That relaxed the cell's atoms again at its volume, to 0.003 eV/Å, and found its force constants by perturbation theory, at 500 eV and Γ. They were interpolated to 4×4×4 wavevectors, with the long-ranged forces of the Born charges. A mode's diffusivity sums its couplings to the others by the heat flux, and we gave that sum's delta function a Gaussian's standard deviation of 1.4 meV, which is four spacings of the lower half of the modes. The modes have Bose–Einstein statistics, and the structure is frozen at every temperature. Anharmonicity, the long free paths of sound waves, any electrons' heat and a film's interfaces are left out.", "known_error": "It usually reads low, and it failed its check on films. For about 55 bulk oxide glasses at room temperature, it gave a median 0.8 of the measured value, and 0.65 to 1.1 for eight in ten. About a quarter of those were measured as diffusivities, which we multiplied by our own heat capacities. For 19 oxide and nitride films the median was 0.8 too, but that range was 0.5 to 1.6, and it predicted the changes between one laboratory's films no better than assuming none. In–Zn and In–Ga–Zn oxides read 0.45 to 0.75, and no oxide of Hf or Zr could be checked. Other temperatures are nearly unchecked, and the cold values can be much lower still, as Si₃N₄'s was at 100 K.", "at_300_k_w_per_m_k": 0.555, "along_x_y_and_z_at_300_k_w_per_m_k": [0.651, 0.439, 0.574], "by_temperature_w_per_m_k": {"100 K": 0.319, "150 K": 0.41, "200 K": 0.473, "250 K": 0.519, "300 K": 0.555, "400 K": 0.605, "500 K": 0.638, "600 K": 0.66}}, "dielectric_response": {"method": "Perturbation theory in r²SCAN+rVV10 by our DFT code, on a shifted 2×2×2 mesh, with the ions' part from the harmonic modes at Γ. One soft mode can dominate that part in a cell.", "known_error": "These weren't themselves checked against measurements. In 356 oxide cells both constants were a median 2% above those of a method in VASP, whose static constant erred by about 25% against measured oxides. That one was 1.6 to 1.8 times too high for five of nine films with much La or Zr, and only 0.4 to 0.6 of the four highest measured constants, those of Nb₂O₅, SrTa₂O₆, LaLuO₃ and a bismuth borate.", "electronic_dielectric_constant": 2.14, "static_dielectric_constant": 4.68, "mean_born_charges_e": {"B": 1.94, "K": 1.16, "O": -1.55, "Si": 3.01}}, "notes_on_the_results": {"caution": ["In this cell, as last relaxed in r²SCAN+rVV10 by our DFT code, boron has only two neighbours within 2 Å at 1 of 5 sites. The learned potential's fast quench often leaves such atoms, which a real glass needn't have. In r²SCAN+rVV10, cells with them typically have a harmonic mode at 1,800 to 2,100 cm⁻¹, which cells without them lack."]}, "run_times": ["r²SCAN+rVV10 relaxation, perturbation theory with a field and Allen–Feldman sums in our DFT code (98 atoms): 578 s on 16 vCPUs (AMD EPYC)."]}